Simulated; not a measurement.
{"formula": "C6H13CdNO9", "space_group": "P2_1", "property": "spin–orbit splittings at the band edges", "method": {"name": "r²SCAN with spin–orbit coupling", "program": "dft", "known_error": "In our tests on 11 semiconductors with no atom heavier than tellurium, r²SCAN's split-off energies were typically 5% under the measured ones (in Carrier and Wei, arXiv:cond-mat/0403409), while its gaps are usually too narrow, and its spin splittings have had only one test against measurement (Sakano et al., arXiv:1205.3005)."}, "notes": ["The bands, and so the gap, were made self-consistent with spin–orbit coupling, with no atom moved.", "Coordinates of k are in the reciprocal axes of the conventional cell.", "The remaining notes are on the crystal's structure and ground state.", "The gap in r²SCAN+rVV10 is typically 20 to 30% too narrow, by our tests."], "values": {"r²SCAN_gap_without_the_coupling_eV": 5.21, "r²SCAN_gap_with_the_coupling_eV": 5.2, "valence_top_at": "near k = (0.29, 0, −0.33)", "conduction_bottom_at": "Γ", "valence_spin_splitting_meV": 5, "conduction_spin_splitting_meV": 0, "conduction_spin_splitting_coefficient_α_eV_Å": "under 0.05"}, "structure": {"cell": {"a": 6.899, "b": 8.326, "c": 9.639, "beta": 110.02}, "sites": [["N", "2a", 0.0049, 0.0105, 0.2723], ["H", "2a", 0.0693, 0.049, 0.3814], ["H", "2a", 0.0688, 0.6069, 0.7899], ["H", "2a", 0.1218, 0.9736, 0.2374], ["H", "2a", 0.0998, 0.4185, 0.7343], ["H", "2a", 0.0879, 0.6998, 0.107], ["H", "2a", 0.1271, 0.5293, 0.3671], ["H", "2a", 0.1188, 0.7228, 0.5224], ["H", "2a", 0.2372, 0.3571, 0.3184], ["H", "2a", 0.2362, 0.7951, 0.674], ["H", "2a", 0.3723, 0.1692, 0.183], ["H", "2a", 0.441, -0.0078, 0.5755], ["H", "2a", 0.4617, 0.6822, 0.4472], ["H", "2a", 0.459, 0.5989, 0.6852], ["Cd", "2a", 0.4175, 0.8757, 0.0633], ["C", "2a", 0.032, 0.9457, 0.8492], ["C", "2a", 0.1669, 0.4732, 0.2778], ["C", "2a", 0.2988, 0.1877, 0.6431], ["C", "2a", 0.3166, 0.5804, 0.2348], ["C", "2a", 0.3748, 0.5017, 0.1102], ["C", "2a", 0.4902, 0.1079, 0.6293], ["O", "2a", 0.073, 0.0292, 0.9645], ["O", "2a", 0.155, 0.8388, 0.8349], ["O", "2a", 0.1301, 0.1477, 0.5476], ["O", "2a", 0.2183, 0.7321, 0.184], ["O", "2a", 0.2592, 0.7458, 0.5891], ["O", "2a", 0.311, 0.2927, 0.7405], ["O", "2a", 0.4082, 0.0696, 0.2407], ["O", "2a", 0.3812, 0.3518, 0.102], ["O", "2a", 0.4233, 0.592, 0.0218]], "relaxed_in": "r²SCAN+rVV10", "starting_structure": "a measured one from the Crystallography Open Database"}, "ground_state": {"method": "r²SCAN+rVV10", "program": "dft", "energy_above_hull_meV_per_atom": 82, "magnetic_order": "none"}, "notes_on_the_results": {"notes": ["Without the coupling, neither edge is a threefold level that lies clear of the other bands, so no split-off energy is given.", "Spins at the valence edge: the band's two branches lie 4.7 meV apart. The edge lies 0.195 Å⁻¹ from the zone-boundary point k = (0.5, 0, −0.5), where time reversal makes them meet, and 14 meV higher than the band there. That is more than the splitting, so the edge has been moved by something else, and no linear coefficient describes it.", "Spins at the conduction edge: the band's two branches lie within 1 meV of each other. Near Γ they have no splitting that is linear in k, or one with a coefficient under 0.05 eV Å."]}, "run_times": {"this_property": ["r²SCAN single point, 2 runs (60 atoms): 12 s (24 k-points) and 27 s (72 k-points) on 16 vCPUs (AMD EPYC).", "r²SCAN single point with band energies, 2 runs (60 atoms, 24 k-points): 19 s (bands at 24 k-points) and 43 s (bands at 74 k-points) on 16 vCPUs (AMD EPYC).", "r²SCAN+SOC single point with band energies (60 atoms, 24 k-points, with a search for the band edges over many further k-points): 2.5 min on 16 vCPUs (AMD EPYC).", "Together these used 67 vCPU-minutes."]}}